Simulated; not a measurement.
{"formula": "Rb3P11", "space_group": "Pbcn", "property": "refractive index and optical absorption", "method": {"name": "r²SCAN+rVV10 by independent particles, moved to HSE06's gap, without excitons, local fields, phonons or spin–orbit coupling", "program": "dft", "known_error": "In our tests on 54 crystals with direct gaps over 1.2 eV, it missed the refractive index measured below the gap by 3% on average, while Abbe numbers were about a quarter too high, and absorption near the edge was often only half the measured."}, "notes": ["Local fields, which are strong in a molecule or a molecular ion, would lower the index most along its bonds, and can halve the birefringence.", "The onsets share the error of HSE06's gap. In our tests on 150 semiconductors to which it gave 1 to 4 eV, HSE06 missed the measured gap by 0.3 eV on average, and was up to about 1 eV too narrow in ionic ones.", "The remaining notes are on the crystal's structure and ground state.", "The gap in r²SCAN+rVV10 is typically 20 to 30% too narrow, by our tests."], "values": {"refractive_index_at_long_wavelengths": 2.36, "electronic_permittivity": 5.55, "refractive_index_at_589_nm": 2.53, "refractive_index_at_589_nm_by_polarisation": {"along a": 2.41, "along b": 2.57, "along c": 2.6}, "birefringence_at_long_wavelengths": 0.15, "birefringence_at_589_nm": 0.188, "abbe_number": null, "onset_of_direct_absorption_at_1_per_μm_eV": 2.76, "onset_above_band_gap_eV": 0.15, "onset_of_direct_absorption_at_10_per_μm_eV": 2.96, "direct_absorption_at_589_nm_per_μm": 0, "efficiency_of_an_ideal_solar_cell_0.5_μm_thick_by_direct_absorption_percent": 7.8}, "structure": {"cell": {"a": 10.63, "b": 14.638, "c": 10.369}, "sites": [["Rb", "4c", 0, 0.1948, 0.25], ["Rb", "8d", 0.2231, 0.4859, 0.0801], ["P", "4c", 0, 0.962, 0.25], ["P", "8d", 0.0192, 0.3417, 0.5032], ["P", "8d", 0.0759, 0.136, 0.8863], ["P", "8d", 0.0795, 0.3698, 0.8192], ["P", "8d", 0.0979, 0.2131, 0.5663], ["P", "8d", 0.1787, 0.2391, 0.7635]], "relaxed_in": "r²SCAN+rVV10", "starting_structure": "a calculated one from the Materials Project"}, "ground_state": {"method": "r²SCAN+rVV10", "program": "dft", "energy_above_hull_meV_per_atom": 0, "magnetic_order": "none"}, "notes_on_the_results": {"notes": ["Every transition is moved up by 0.60 eV, which makes the least direct gap 2.62 eV, as in HSE06. That is also its band gap, to within 0.02 eV.", "The transition across r²SCAN+rVV10's least direct gap, at Γ, is weak: its Kane energy 2|p|²/m is 0.06 eV, as a mean over polarisations (0.00 along a, 0.00 along b and 0.19 along c). That is summed over the 2 transitions within about 0.03 eV of the lowest. The first transition at that point whose mean Kane energy is 1 eV or more lies 1.16 eV higher.", "Some polarisation reaches 1 per μm at 2.72 eV, and at 2.83 eV all of them do, a spread of 0.11 eV. By axis, it is first reached at 2.83 eV along a, 2.74 eV along b and 2.72 eV along c.", "Up to 10 eV, the mean ε₂, smoothed by 0.1 eV, has peaks of 9.8 at 5.6 eV, 8.6 at 7.0 eV and 7.3 at 8.0 eV.", "The mean index rises by 0.1761 from 656 to 486 nm, for an Abbe number of 8.7, which doesn't count, since the crystal absorbs at or near those wavelengths.", "Sunlight (AM1.5G) offers 5.0 mA/cm² above the band gap of 2.61 eV, of which a film 500 nm thick on a mirror, with no reflection at its front, absorbs 3.7. With only the radiative loss of a perfect absorber with that gap, a film's efficiency would be 7.8%."]}, "run_times": {"this_property": ["HSE06 single point with band energies (56 atoms, 4 k-points, bands at 7 k-points): 63 s on 32 vCPUs (AMD EPYC).", "r²SCAN+rVV10 single point with independent-particle optics (56 atoms, 18 k-points, 447 bands, k·p interpolation between the k-points): 91 s on 16 vCPUs (AMD EPYC).", "r²SCAN+rVV10 single point with independent-particle optics (56 atoms, 18 k-points, 1 k-point for the optics, 102 empty bands): 71 s on 16 vCPUs (AMD EPYC).", "Together these used 77 vCPU-minutes."]}}